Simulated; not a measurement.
{"formula": "AsI3", "space_group": "R-3", "property": "the band gap in LAK, TASK, mTASK or HLE17, semilocal stand-ins for a hybrid", "method": {"name": "a meta-GGA made for gaps, starting from the crystal as relaxed in r²SCAN+rVV10", "program": "VASP 6.6.1", "settings": {"functional": "mTASK"}, "run_in": "mTASK", "in_general": "Each meta-GGA is self-consistent on the ground state's structure and magnetic order, without spin–orbit coupling. In our tests against measured gaps, mean errors for s–p semiconductors and wide-gap insulators were: TASK +0.1 and −0.5 eV, mTASK +0.4 and +0.5, LAK −0.2 and −2.4, HLE17 −0.3 and −1.7, and r²SCAN −0.6 and −2.5. All were low for oxides with empty d shells, and TASK averaged −0.7 in oxides and fluorides. VASP gives the levels, and our own scripts find the band edges. Any check in GPAW calls Libxc through a wrapper of our own for LAK and HLE17, and makes some of its PAW files afresh."}, "values": {"band_gap_in_mTASK_in_eV": 2.83, "excess_of_the_least_direct_gap_over_the_band_gap_in_mTASK_in_eV": 0.05}, "structure": {"cell": {"a": 7.156, "c": 20.419}, "sites": [["As", "6c", 0, 0, 0.1824], ["I", "18f", 0.0055, 0.3251, 0.7495]], "relaxed_in": "r²SCAN+rVV10", "starting_structure": "a measured one from the Crystallography Open Database"}, "notes_on_the_results": {"notes": ["Band gap in mTASK, by VASP, on the structure that r²SCAN+rVV10 gave: 2.83 eV, indirect, from a point near k = (0.16, −0.09, 1.1) to Γ. The least direct gap is 2.88 eV, at a point near k = (0.23, −0.2, 0.62). Here k is in the reciprocal axes of the conventional cell.", "Band gap in r²SCAN+rVV10 itself, by our DFT code in the ground state: 2.33 eV, indirect, from a point near k = (0.19, −0.11, 0.67) to a point near k = (0.24, −0.1, 0.24)."]}, "run_times": {"this_calculation": ["VASP, mTASK ground state and band-edge search (8 atoms, 50 k-points): 4.2 min on 16 vCPUs (Intel Xeon)."]}}